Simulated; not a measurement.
{"formula": "UOBr2", "space_group": "Cm", "property": "orbital make-up of the electronic states", "method": {"name": "r²SCAN+rVV10, with Löwdin's projections of the states", "program": "our DFT code", "known_error": "In our tests on 61 crystals, our DFT code and VASP agreed within 0.05 eV on a centre and 1 point on a share nine times in ten, but another choice of orbitals often changes a share by 10 to 60% of itself, and typically moves a centre by 0.1 eV, or by 0.3 for an early metal's d and 0.7 for a metal's p."}, "notes": ["Our DFT code projects the states on free atoms' orbitals, made orthogonal by Löwdin's method, and our own script averages over energy, so counts and shares are approximate.", "A shell's centre is the mean energy of the middle 80% of its filled states, over all its element's atoms, and its marks are the means around their 10% and 90% points. Its count includes its share of the bonds, so a formally empty shell has one too.", "What a shell has below the lowest energy that is counted, as in the 2s bands of N, O and F, is left out, so its count can be short.", "Energies are from the valence-band top, and states are counted down to −12 eV. A shell may have gaps between its marks, so its centre is a mean and needn't be a level. Weight in a distant band can pull a mark far out, and the centre too.", "In reality the 5f states of U are much changed by spin–orbit coupling and by correlation, which are left out, so their figures are only a rough guide.", "The shares of the highest filled and the lowest empty state are means over any states that are degenerate with them. Those within 0.3 eV can differ, since a flatter band nearby can outweigh that state.", "The rest of the states lies in shells that aren't named, such as most elements' outer s, or in no orbital, as between the atoms. Most metals' empty p shells aren't projected on, so their neighbours' counts and shares take in part of that weight.", "The d shell of U is wide enough to take in part of the neighbours' states, so its weight in the filled states can be too high.", "These states are calculated without spin–orbit coupling, which would split Br 4p.", "The remaining notes are on the crystal's structure and ground state.", "A partly filled 5f shell has several states in r²SCAN, and a calculation can end in one that is up to 0.1 eV per atom above the lowest, with another gap and another ranking of the magnetic orders.", "The ground state's moments on uranium are the spins alone, without the orbital moments that spin–orbit coupling brings. The real moments on uranium, and their order, may be quite different, or they may vanish.", "r²SCAN puts the filled 5f levels of uranium too high and the empty ones too low, so the real gap may be much wider than r²SCAN's, as it was by 1.5 to 2 eV in our tests of three dioxides.", "The ground state's two gaps alone don't show whether spin–orbit coupling has inverted the bands.", "With spin–orbit coupling a gap in r²SCAN+rVV10 is usually too narrow, unless the bands are inverted, so it needn't be nearer the real one than the gap without.", "r²SCAN+rVV10 can choose the wrong magnetic order, or give one to a crystal that really has none."], "caution": "The crystal's structure or ground state is in some doubt; see the notes after the results.", "structure": {"cell": {"a": 6.653, "b": 3.926, "c": 7.605, "beta": 107.16}, "sites": [["U", "2a", 0, 0, 0], ["O", "2a", 0.3345, 0, 0], ["Br", "2a", 0.5713, 0, 0.7138], ["Br", "2a", 0.7644, 0, 0.286]], "relaxed_in": "r²SCAN+rVV10", "starting_structure": "a calculated one from the Alexandria database"}, "values": {"filled_shells": {"U 6d": {"electrons_per_atom": 1.6, "centre_eV": -4.44, "lower_mark_eV": -5.7, "upper_mark_eV": -2.6}, "U 5f": {"electrons_per_atom": 2.8, "centre_eV": -1.05, "lower_mark_eV": -4.1, "upper_mark_eV": -0.1}, "O 2p": {"electrons_per_atom": 4.6, "centre_eV": -4.34, "lower_mark_eV": -5.7, "upper_mark_eV": -2.2}, "Br 4p": {"electrons_per_atom": 5.2, "centre_eV": -3.02, "lower_mark_eV": -4.5, "upper_mark_eV": -2.0}}, "shares_within_0.3_eV_of_the_valence_band_top_percent": {"U 5f": 89, "Br 4p": 5, "O 2p": 3, "U 6d": 2, "the rest": 1}, "shares_within_0.3_eV_of_the_conduction_band_bottom_percent": {"U 5f": 90, "Br 4p": 4, "U 6d": 4, "O 2p": 1, "the rest": 1}, "shares_of_the_highest_filled_state_percent": {"U 5f": 84, "O 2p": 7, "Br 4p": 5, "U 6d": 4, "the rest": 1}, "shares_of_the_lowest_empty_state_percent": {"U 5f": 94, "Br 4p": 3, "U 6d": 3, "the rest": 1}, "other_spins_edge_below_the_valence_band_top_eV": 1.46, "other_spins_edge_above_the_conduction_band_bottom_eV": 0.72, "top_and_bottom_have_opposite_spins": false}, "ground_state": {"method": "r²SCAN+rVV10", "program": "our DFT code", "energy_above_hull_meV_per_atom": 3, "magnetic_order": "ferromagnetic", "kind_of_order_is_decided_in_this_method": false}, "notes_on_the_results": {"notes": ["The remaining notes are on the crystal's structure and ground state.", "The magnetic order is undecided, since an order that lay near or below parallel spins in rougher runs has no final run on this structure.", "A distortion to a lower symmetry shifts atoms by up to 0.04 Å, which is averaged out in the structure that is given."]}, "run_times": {"this_property": ["Our DFT code, r²SCAN+rVV10 single point with density of states (16 atoms, 80 k-points, 504-point k-mesh for the density of states, spin-polarised): 6.6 min on 16 vCPUs (AMD EPYC)."]}}